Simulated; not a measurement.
{"material": "amorphous SiO₂/largely crystalline HfO₂ with an oxide layer of Pr, at 3.6×10¹⁴ cations/cm²", "family": "thinner and thicker dipole layers between amorphous silica and largely crystalline hafnia", "design": {"dopant": "Pr", "codopant": null, "share": 50, "cations": 4}, "added_cations_1e14_per_cm2": {"Pr": 3.63}, "method": "Learned potentials made this structure. NEP89 quenched the two films, and PET-MAD relaxed them, and then, with every mass set to 25 u, melted the middle of the stack at 5000 K, held it at 3200 K for 4.5 ps, cooled it to 1400 K in 9 ps and then to 100 K, and relaxed it. r²SCAN in our DFT code at 500 eV (PAW, Γ point, dipole correction) then relaxed it for up to 12 steps, towards 0.12 eV/Å. Atoms tagged 0 stayed where the potentials put them, and those tagged 2 moved as one body. The undoped stacks' and crystalline oxides' values were calculated beforehand in our DFT code, with the same PAW files. A threshold shift is the vacuum step of a blank, which is the same stack with a layer of HfO₂, less this stack's. The learned potential is poor for open 4f shells, so it melted La in place of Pr, and only the DFT relaxation tells the two apart. There Pr is trivalent, with its 4f electrons held in the core, so their levels are left out of the gap. The blank's layer has as many cations as this one. What HSE06 adds to the blank is taken from a blank with eight. No cell was tested for whether bonds still join the silica to the hafnia.", "check_against_measurements": "At this dose the method failed its check. With La, Al and Y, mean shifts from the blank were 0.165 V off, where predicting no shift gives 0.166, though the three came out in the measured order. From the stack with no layer, which wasn't the check's zero, they were 0.05 V off. The measured values were interpolated or scaled from other doses, and the other elements and quantities are unchecked at this one. No measured shift was compared for Pr.", "limits": "There is no silicon channel, gate metal or fixed charge, and the layer was put at the interface by hand. The potentials have no explicit long-range electrostatics. PET-MAD's energies favour large dipoles more than r²SCAN's do, so it probably exaggerates differences between layers. The slab's free faces can set its gap. The melt's height is fixed by an assumed volume for each oxide, which the added thickness mostly repeats.", "note": "This is one small glass. Its step scatters from glass to glass by 0.6 to 1.2 V, depending on the layer, so only the mean of many is a prediction. A state's shares are as our DFT code divides it among the atoms, and another division would give other shares.", "caution": "Some of these results are doubtful; see the notes after them.", "zero_of_the_shifts": "The blank only adds HfO₂ to HfO₂, which should shift nothing, yet its vacuum step lies 0.21 ± 0.05 V from that of the stack with no layer, for an unknown cause. So the zero of these shifts is unsure by about that much, and those from the blank were mostly more negative than the measured ones.", "threshold_shift_of_all_cells_V": {"mean": -0.309, "standard_error": 0.072, "cells": 127, "mean_from_the_stack_with_no_layer": -0.095}, "r2SCAN": {"vacuum_step_hafnia_less_silica_eV": -0.204, "slab_gap_eV": 4.271, "highest_filled_state_shares": {"O": 0.95, "Si": 0.0, "Hf": 0.05, "Pr": 0.0}, "lowest_empty_state_shares": {"O": 0.66, "Si": 0.29, "Hf": 0.03, "Pr": 0.03}, "threshold_shift_V": -0.985, "largest_force_left_eV_per_angstrom": 1.058, "dopants": {"Pr": {"effective_coordination_number": 5.05, "oxygen_bond_angstrom": 2.396, "share_of_its_oxygens_on_Si": 0.5, "share_of_its_oxygens_on_Hf": 0.83}}, "Si_O_Si_bridges": 43, "oxygens_on_one_Si": 10, "O_O_bonds": 0}, "structure_from_the_learned_potentials": {"cell_angstrom": [10.5, 10.5, 28.0], "elements": "O O Si O O O O O O O Si O O O Si Si O O Si Si O O Si Si O O Si O Si Si O Si Si Si Si Si O Si Si O Si O Si O O O O O Si O O O O O O Si O O O O O O O Si O O Si O O O O O O Hf Hf Hf O O O Hf O O O O O Hf O O O Hf Hf Hf O O O Hf O O O O O Hf O O O O O O O Hf O O O O Hf O Hf O O Hf Hf O O O Hf O O O O O Hf O Hf Hf Hf Hf O Hf O O O Hf O Hf O Pr O Pr Pr O O Pr O O", "tags": "1010001011010010111101101000001110001111111110101111000010000010000101112211222121112211111212222121121221212212111112122111222222211112111222211111111111", "positions_angstrom": [[7.975, 8.652, 10.02], [10.096, 2.97, 6.161], [1.275, 9.586, 11.407], [10.276, 7.886, 8.284], [8.275, 9.634, 7.641], [0.673, 5.413, 7.402], [8.536, 4.784, 10.524], [6.567, 9.819, 5.496], [1.232, 6.265, 9.842], [7.616, 2.711, 13.003], [7.968, 6.648, 6.51], [0.41, 4.949, 16.421], [10.433, 0.871, 7.705], [6.603, 4.826, 8.502], [7.042, 7.803, 11.072], [10.237, 1.318, 6.15], [10.05, 2.415, 16.47], [9.126, 9.234, 13.875], [7.18, 2.302, 11.487], [2.338, 5.539, 10.8], [8.426, 7.992, 5.654], [3.559, 1.98, 11.196], [9.997, 3.868, 15.644], [3.906, 7.888, 8.06], [3.586, 6.532, 11.131], [9.047, 0.356, 5.526], [1.273, 0.52, 8.536], [5.052, 3.951, 6.68], [8.095, 9.594, 6.028], [8.754, 8.41, 8.592], [8.489, 4.414, 15.488], [4.031, 8.1, 11.022], [3.145, 2.641, 9.794], [2.573, 0.771, 5.996], [4.541, 2.48, 7.131], [5.128, 10.182, 6.161], [2.804, 8.93, 11.704], [0.958, 3.688, 12.684], [9.58, 8.002, 12.916], [10.07, 6.684, 13.724], [6.944, 4.873, 10.054], [5.573, 8.382, 11.578], [3.535, 1.911, 12.817], [2.868, 4.225, 10.015], [1.708, 5.065, 12.24], [2.347, 10.496, 7.432], [6.393, 0.944, 11.815], [4.578, 6.407, 7.911], [9.426, 3.435, 10.167], [0.09, 3.34, 11.317], [6.524, 6.299, 10.664], [8.438, 2.169, 10.432], [7.896, 7.128, 8.079], [5.435, 1.147, 6.843], [3.135, 2.264, 6.335], [9.962, 4.317, 7.123], [6.315, 3.616, 10.885], [4.354, 2.448, 8.737], [2.32, 7.533, 7.821], [6.473, 6.124, 6.153], [8.878, 5.3, 6.4], [1.109, 0.936, 5.316], [4.119, 8.555, 9.488], [0.96, 6.769, 8.296], [9.624, 3.639, 8.57], [4.681, 8.892, 7.046], [5.628, 5.337, 7.303], [1.815, 1.925, 9.188], [3.78, 10.468, 5.237], [0.135, 8.443, 11.742], [2.1, 2.654, 13.227], [1.124, 9.981, 9.794], [5.708, 5.826, 20.753], [6.962, 2.324, 22.334], [7.175, 6.02, 16.105], [5.658, 2.264, 18.555], [8.431, 5.828, 20.939], [5.708, 2.325, 20.752], [5.67, 0.575, 22.709], [0.803, 6.944, 15.471], [5.669, 7.581, 22.708], [1.416, 0.228, 18.24], [2.64, 6.328, 15.123], [9.341, 9.839, 16.712], [0.416, 4.077, 22.7], [9.547, 7.576, 21.227], [5.236, 5.791, 16.822], [9.451, 7.73, 19.161], [4.657, 2.256, 16.817], [3.078, 0.952, 17.294], [8.278, 1.234, 17.219], [6.965, 9.323, 22.334], [7.264, 7.288, 14.601], [3.183, 2.327, 20.948], [5.711, 9.322, 20.75], [9.545, 4.076, 21.226], [0.416, 0.576, 22.701], [6.68, 8.29, 17.068], [8.432, 9.326, 20.94], [2.164, 2.726, 17.819], [7.368, 2.868, 17.825], [4.295, 7.579, 21.238], [9.542, 0.806, 18.921], [8.112, 7.575, 22.757], [2.857, 4.077, 22.76], [4.726, 7.533, 19.113], [5.669, 4.079, 22.709], [9.121, 6.852, 16.392], [8.11, 4.077, 22.752], [1.708, 9.325, 22.334], [0.83, 7.596, 17.455], [0.415, 7.576, 22.701], [7.645, 0.884, 15.315], [4.786, 4.075, 19.094], [5.708, 5.814, 18.726], [9.95, 4.096, 18.98], [0.466, 2.381, 18.623], [0.459, 5.82, 20.744], [6.763, 0.371, 18.177], [1.709, 5.824, 22.332], [6.964, 5.826, 22.334], [1.25, 8.762, 14.803], [4.371, 0.621, 19.075], [7.632, 5.732, 18.185], [9.546, 0.577, 21.228], [3.18, 9.329, 20.948], [2.856, 0.577, 22.763], [3.181, 5.828, 20.946], [0.455, 2.324, 20.746], [8.112, 0.575, 22.755], [4.297, 0.577, 21.239], [5.976, 9.73, 14.475], [7.638, 9.065, 15.419], [0.022, 9.28, 18.29], [5.457, 9.298, 18.37], [4.297, 4.079, 21.237], [4.043, 0.465, 13.323], [6.108, 1.133, 13.813], [4.704, 2.76, 13.608], [0.458, 9.322, 20.746], [8.429, 2.326, 20.94], [1.71, 2.326, 22.332], [2.855, 7.577, 22.761], [9.719, 6.047, 18.124], [2.409, 0.616, 15.48], [4.057, 4.404, 15.424], [4.097, 9.595, 16.968], [7.878, 5.082, 13.243], [3.591, 9.06, 14.753], [6.137, 4.939, 14.601], [8.169, 7.468, 12.189], [0.326, 0.385, 14.589], [1.06, 0.293, 12.408], [10.469, 3.723, 14.008]]}, "structure_after_r2SCAN": {"cell_angstrom": [10.5, 10.5, 28.0], "elements": "O O Si O O O O O O O Si O O O Si Si O O Si Si O O Si Si O O Si O Si Si O Si Si Si Si Si O Si Si O Si O Si O O O O O Si O O O O O O Si O O O O O O O Si O O Si O O O O O O Hf Hf Hf O O O Hf O O O O O Hf O O O Hf Hf Hf O O O Hf O O O O O Hf O O O O O O O Hf O O O O Hf O Hf O O Hf Hf O O O Hf O O O O O Hf O Hf Hf Hf Hf O Hf O O O Hf O Hf O Pr O Pr Pr O O Pr O O", "tags": "1010001011010010111101101000001110001111111110101111000010000010000101112211222121112211111212222121121221212212111112122111222222211112111222211111111111", "positions_angstrom": [[7.969, 8.692, 10.001], [10.096, 2.97, 6.161], [1.228, 9.71, 11.414], [10.276, 7.886, 8.284], [8.275, 9.634, 7.641], [0.673, 5.413, 7.402], [8.52, 4.874, 10.501], [6.567, 9.819, 5.496], [1.214, 6.315, 9.84], [7.568, 2.961, 12.963], [7.968, 6.648, 6.51], [0.861, 5.198, 15.803], [10.433, 0.871, 7.705], [6.603, 4.826, 8.502], [7.002, 7.938, 11.086], [10.237, 1.318, 6.15], [10.068, 2.913, 16.377], [9.018, 9.597, 13.832], [7.13, 2.464, 11.487], [2.361, 5.615, 10.754], [8.426, 7.992, 5.654], [3.52, 2.088, 11.174], [10.178, 4.231, 15.386], [3.906, 7.888, 8.06], [3.598, 6.616, 11.092], [9.047, 0.356, 5.526], [1.273, 0.52, 8.536], [5.052, 3.951, 6.68], [8.095, 9.594, 6.028], [8.754, 8.41, 8.592], [8.668, 4.785, 15.298], [3.982, 8.209, 11.016], [3.122, 2.695, 9.759], [2.573, 0.771, 5.996], [4.541, 2.48, 7.131], [5.128, 10.182, 6.161], [2.745, 9.019, 11.686], [0.925, 3.83, 12.545], [9.487, 8.31, 12.966], [10.039, 7.041, 13.793], [6.921, 4.976, 10.053], [5.524, 8.503, 11.545], [3.458, 2.126, 12.792], [2.867, 4.3, 9.947], [1.714, 5.201, 12.192], [2.347, 10.496, 7.432], [6.332, 1.128, 11.846], [4.578, 6.407, 7.911], [9.389, 3.506, 10.149], [0.134, 3.459, 11.171], [6.551, 6.416, 10.668], [8.394, 2.269, 10.453], [7.896, 7.128, 8.079], [5.435, 1.147, 6.843], [3.135, 2.264, 6.335], [9.962, 4.317, 7.123], [6.251, 3.745, 10.86], [4.354, 2.448, 8.737], [2.32, 7.533, 7.821], [6.473, 6.124, 6.153], [8.878, 5.3, 6.4], [1.109, 0.936, 5.316], [4.086, 8.608, 9.464], [0.96, 6.769, 8.296], [9.624, 3.639, 8.57], [4.681, 8.892, 7.046], [5.628, 5.337, 7.303], [1.815, 1.952, 9.136], [3.78, 10.468, 5.237], [0.026, 8.64, 11.743], [2.004, 2.8, 13.135], [1.106, 10.003, 9.78], [5.553, 6.728, 20.63], [6.808, 3.226, 22.211], [7.298, 6.097, 16.171], [5.519, 3.185, 18.387], [8.276, 6.73, 20.817], [5.554, 3.227, 20.629], [5.516, 1.477, 22.586], [0.785, 7.361, 15.535], [5.514, 8.483, 22.586], [1.347, 0.978, 18.197], [2.75, 7.068, 15.168], [9.306, 10.501, 16.599], [0.261, 4.979, 22.578], [9.392, 8.479, 21.104], [5.269, 6.25, 16.706], [9.225, 8.669, 19.067], [4.502, 3.054, 16.672], [2.955, 1.705, 17.18], [8.145, 1.97, 17.107], [6.81, 10.225, 22.211], [7.299, 7.643, 14.978], [3.028, 3.229, 20.826], [5.556, 10.224, 20.628], [9.39, 4.978, 21.103], [0.262, 1.478, 22.579], [6.675, 9.268, 17.229], [8.278, 10.228, 20.818], [2.1, 3.466, 17.829], [7.229, 3.712, 17.457], [4.14, 8.481, 21.116], [9.43, 1.583, 18.813], [7.957, 8.477, 22.634], [2.702, 4.979, 22.638], [4.528, 8.438, 18.978], [5.514, 4.981, 22.586], [9.303, 6.983, 16.46], [7.955, 4.979, 22.63], [1.553, 10.227, 22.211], [0.704, 8.226, 17.522], [0.26, 8.478, 22.579], [7.468, 1.399, 15.301], [4.66, 4.971, 19.002], [5.529, 6.734, 18.562], [9.865, 4.881, 18.847], [0.381, 3.13, 18.519], [0.304, 6.723, 20.622], [6.666, 1.36, 18.232], [1.554, 6.726, 22.21], [6.809, 6.729, 22.211], [1.102, 9.209, 14.87], [4.253, 1.541, 18.958], [7.474, 6.497, 18.196], [9.391, 1.479, 21.105], [3.026, 10.231, 20.826], [2.701, 1.479, 22.641], [3.026, 6.73, 20.824], [0.3, 3.226, 20.624], [7.957, 1.477, 22.633], [4.142, 1.479, 21.117], [5.915, 10.054, 14.467], [7.547, 9.523, 15.466], [-0.052, 10.05, 18.208], [5.387, 10.221, 18.388], [4.142, 4.981, 21.114], [3.966, 0.707, 13.335], [6.002, 1.466, 13.815], [4.593, 3.057, 13.524], [0.303, 10.224, 20.624], [8.274, 3.228, 20.817], [1.555, 3.228, 22.21], [2.7, 8.479, 22.639], [9.616, 6.859, 18.334], [2.23, 1.195, 15.426], [4.029, 5.0, 15.244], [4.071, 10.426, 16.925], [7.918, 5.328, 13.165], [3.447, 9.515, 14.912], [6.196, 5.26, 14.534], [8.068, 7.701, 12.281], [0.188, 0.785, 14.502], [1.033, 0.471, 12.339], [10.353, 3.862, 13.763]]}, "notes_on_the_results": {"known_limit": "Where our DFT code holds a lanthanide's 4f shell in the core, it uses pslibrary's PAW files with an added f projector. That projector was set by agreement with VASP, so a repeat in VASP isn't wholly independent. "}, "run_times": ["melt and quench of 2 cells with the learned potential PET-MAD, 64 runs (154 atoms): 2,975 to 7,373 s each on 4 vCPUs (AMD EPYC, Intel Xeon).", "r²SCAN relaxation in our DFT code, 128 runs (154 atoms): 126 to 710 s each on 16 vCPUs (AMD EPYC, Intel Xeon).", "HSE06 single point in our DFT code, 4 runs (154 atoms): 412 to 942 s each on 16 vCPUs (AMD EPYC, Intel Xeon)."]}